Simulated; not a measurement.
{"formula": "VCr2C2", "space_group": "Cmcm", "property": "orbital make-up of the electronic states", "method": {"name": "r²SCAN, with Löwdin's projections of the states", "program": "our DFT code", "known_error": "In our tests on 61 crystals, our DFT code and VASP agreed within 0.05 eV on a centre and 1 point on a share nine times in ten, but another choice of orbitals often changes a share by 10 to 60% of itself, and typically moves a centre by 0.1 eV, or by 0.3 for an early metal's d and 0.7 for a metal's p."}, "notes": ["Our DFT code projects the states on free atoms' orbitals, made orthogonal by Löwdin's method, and our own script averages over energy, so counts and shares are approximate.", "A shell's centre is the mean energy of the middle 80% of its filled states, over all its element's atoms, and its marks are the means around their 10% and 90% points. Its count includes its share of the bonds, so a formally empty shell has one too.", "Energies are from the Fermi level, and states are counted down to −17 eV. A shell may have gaps between its marks, so its centre is a mean and needn't be a level. Weight in a distant band can pull a mark far out, and the centre too.", "Densities of states are of both spins, and are converged to about 5%, except beside narrow peaks and in dips. Those at the Fermi level are averaged over about 0.1 eV, so beside a steep edge they take in its tail.", "The rest of the states lies in shells that aren't named, such as most elements' outer s, or in no orbital, as between the atoms. Most metals' empty p shells aren't projected on, so their neighbours' counts and shares take in part of that weight.", "The remaining notes are on the crystal's structure and ground state.", "r²SCAN puts the magnetic metals Cr, Fe and Co too low in energy beside many of their compounds, so one that has been made can seem unstable, most of all where that element is among its competing phases.", "r²SCAN can give a metal moments that are too large, or that the real one lacks, and can choose the wrong order."], "caution": "The crystal's structure or ground state is in some doubt; see the notes after the results.", "structure": {"cell": {"a": 2.877, "b": 9.451, "c": 7.074}, "sites": [["V", "4c", 0, 0.0918, 0.25], ["Cr", "8f", 0, 0.3573, 0.0797], ["C", "4a", 0, 0, 0], ["C", "4c", 0, 0.7375, 0.25]], "relaxed_in": "r²SCAN", "starting_structure": "a calculated one from the Alexandria database"}, "values": {"filled_shells": {"V 3d": {"electrons_per_atom": 3.8, "centre_eV": -3.32, "lower_mark_eV": -7.6, "upper_mark_eV": -0.6}, "Cr 3d": {"electrons_per_atom": 5.0, "centre_eV": -2.88, "lower_mark_eV": -6.6, "upper_mark_eV": -0.8}, "C 2p": {"electrons_per_atom": 3.4, "centre_eV": -4.71, "lower_mark_eV": -6.6, "upper_mark_eV": -2.4}}, "states_at_the_fermi_level_per_eV_per_atom": 0.6, "mean_states_per_eV_per_atom_in_ranges_from_the_fermi_level": {"−1.5 to 0 eV": 0.48, "−0.3 to 0 eV": 0.49, "0 to 0.3 eV": 0.73, "0 to 1.5 eV": 0.79}, "shares_at_the_fermi_level_percent": {"Cr 3d": 59, "V 3d": 31, "C 2p": 6, "the rest": 4}, "states_at_the_fermi_level_per_eV_per_atom_of_its_element": {"V 3d": 0.92, "Cr 3d": 0.88, "C 2p": 0.095}}, "ground_state": {"method": "r²SCAN", "program": "our DFT code", "energy_above_hull_meV_per_atom": 79, "magnetic_order": "antiferromagnetic"}, "notes_on_the_results": {"notes": ["Within 1.5 eV of the Fermi level the density of states, per eV and atom and averaged over about 0.1 eV, is highest (0.98) at +0.95 eV. Within 1.5 eV of the Fermi level it is lowest (0.28) at −0.45 eV.", "The remaining notes are on the crystal's structure and ground state.", "In its magnetic order, a distortion shifts atoms by up to 0.02 Å, which is averaged out in the structure that is given."]}, "run_times": {"this_property": ["Our DFT code, r²SCAN single point with density of states (20 atoms, 280 k-points, 1,680-point k-mesh for the density of states, spin-polarised): 3.4 min on 16 vCPUs (AMD EPYC)."]}}